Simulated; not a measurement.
{"formula": "MgCd2(PO4)2", "space_group": "P-1", "property": "Bader charges", "method": {"name": "r²SCAN, with Bader's analysis of the density", "program": "our DFT code", "known_error": "In our tests on over 100 crystals, our DFT code's and VASP's mean charges of an element differed by 0.01 e in the median, and by about 0.3 e at most, in perchlorates, where our DFT code's match a calculation with all the electrons."}, "notes": ["Sites are numbered by element in the order of the structure's list, and are given only where an element's atoms differ by 0.05 e or more.", "A Bader charge is not an oxidation state: in a salt it's usually smaller, and in an alloy it also counts how the atoms share the space.", "Our own script averages the atoms' charges, and gives any maximum of the density on a bond between two like atoms of a non-metal or metalloid to those atoms.", "The remaining notes are on the crystal's structure and ground state.", "The gap in r²SCAN is typically 20 to 30% too narrow, by our tests."], "structure": {"cell": {"a": 4.832, "b": 5.586, "c": 6.66, "alpha": 74.23, "beta": 84.3, "gamma": 70.25}, "sites": [["Mg", "1a", 0, 0, 0], ["Cd", "2i", 0.2892, 0.284, 0.3212], ["P", "2i", 0.3704, 0.3205, 0.7908], ["O", "2i", 0.2099, 0.6036, 0.6714], ["O", "2i", 0.2249, 0.2369, 0.0031], ["O", "2i", 0.3111, 0.697, 0.1732], ["O", "2i", 0.3598, 0.1245, 0.6663]], "relaxed_in": "r²SCAN", "starting_structure": "a calculated one from the Open Quantum Materials Database"}, "values": {"mean_charges_e": {"Mg": 1.78, "Cd": 1.43, "P": 3.87, "O": -1.55}, "charges_of_unlike_sites_e": {"O1": -1.52, "O2": -1.58, "O3": -1.57, "O4": -1.51}, "mean_basin_volumes_Å3": {"Mg": 5.5, "Cd": 15.4, "P": 2.7, "O": 15.1}}, "ground_state": {"method": "r²SCAN", "program": "our DFT code", "energy_above_hull_meV_per_atom": 32, "magnetic_order": "none"}, "run_times": {"this_property": ["Our DFT code, r²SCAN single point with Bader charges (13 atoms, 240 k-points): 13 s on 16 vCPUs (Intel Xeon)."]}}